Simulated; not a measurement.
{"formula": "Hg2CdBr6", "space_group": "C2/m", "property": "electric field gradients and quadrupole couplings", "method": {"name": "r²SCAN+rVV10", "program": "dft", "known_error": "These runs use's own PAW data, which differ from the ground state's."}, "notes": ["The gradients are for atoms at rest. Vzz is the tensor's principal value of largest size. A coupling is the size of eQVzz/h, for the isotope's tabulated quadrupole moment Q (Stone, IAEA, INDC(NDS)-0833, 2021). A site's number counts its element's sites in the structure's order.", "Spin–orbit coupling is left out, which can move the gradients at and beside Hg. In our tests it moved some heavy elements' by next to nothing, and Bi's in Bi₂Se₃ by over half.", "We haven't compared a gradient at Hg with measurement, so the known error doesn't cover it.", "The remaining notes are on the crystal's structure and ground state.", "The gap of a halide in r²SCAN+rVV10 is typically 25 to 35% too narrow, by our tests."], "caution": "Some of these results are doubtful; see the notes after them.", "structure": {"cell": {"a": 6.626, "b": 12.765, "c": 6.777, "beta": 102.95}, "sites": [["Hg", "4g", 0, 0.1519, 0], ["Cd", "2c", 0, 0, 0.5], ["Br", "4i", 0.2698, 0, 0.267], ["Br", "8j", 0.2295, 0.163, 0.7483]], "relaxed_in": "r²SCAN+rVV10", "starting_structure": "a calculated one from the Alexandria database"}, "values": {"sites": {"Hg": {"Vzz_1e21_V_per_m2": -38.1, "asymmetry": 0.13, "Vzz_axis": "towards a neighbouring Br", "isotope": "201Hg", "quadrupole_coupling_size_MHz": 357, "highest_NQR_line_MHz": 179}, "Cd": {"Vzz_1e21_V_per_m2": -11.7, "asymmetry": 0.09}, "Br1": {"Vzz_1e21_V_per_m2": 11.7, "asymmetry": 0.45, "isotope": "79Br", "quadrupole_coupling_size_MHz": 87.4, "highest_NQR_line_MHz": 45.1}, "Br2": {"Vzz_1e21_V_per_m2": 35.6, "asymmetry": 0.81, "isotope": "79Br", "quadrupole_coupling_size_MHz": 266, "highest_NQR_line_MHz": 147}}}, "ground_state": {"method": "r²SCAN+rVV10", "program": "dft", "energy_above_hull_meV_per_atom": 32, "magnetic_order": "none"}, "notes_on_the_results": {"notes": ["Where the asymmetry is near 1, Vzz's sign and axis say little.", "The remaining notes are on the crystal's structure and ground state.", "The crystal's relaxation began in space group C2/c with 18 atoms in the primitive cell, and ended within 0.03 Å of the higher symmetry of space group C2/m."]}, "run_times": {"this_property": ["r²SCAN+rVV10 single point with electric field gradients (9 atoms, 160 k-points): 34 s on 4 vCPUs (Intel Xeon)."]}}